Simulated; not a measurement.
{"formula": "Y2SiSe", "space_group": "I4_1/amd", "property": "surface energy and work function", "of": {"face": "(1 0 0)", "termination": "Y2SiSe, with Y2SiSe at 2.91 Å beneath it as cut"}, "method": {"name": "r²SCAN on a slab", "program": "dft", "known_error": "In our r²SCAN tests, work functions were 0.2 eV too low on average and up to 0.7 (37 faces of 16 crystals), and five elements' mean surface energies within 21% of measurement; compounds' are untested."}, "notes": ["The surface stress is rough: in our test on one face of a metal, it went from 0.8 to 1.9 N/m with the mesh and the thickness.", "The cut breaks 5.9 Y–Se (2.91 Å) and 5.9 Y–Si (2.91 Å) bonds per nm², for the two new faces together.", "The slab is bare and stoichiometric. A learned potential (PET-OMat) chose its cut and starting positions, from which r²SCAN relaxed it. A reconstruction may have been missed, and no other thickness was tried."], "values": {"surface_energy_J_per_m2": 0.74, "work_function_eV": 3.76, "tensile_surface_stress_averaged_over_directions_N_per_m": 1.3, "outer_atoms_move_out_from_slab_middle_A": {"Y": -0.12, "Si": 0.04, "Se": 0.13}}, "structure": {"origin_choice": 2, "cell": {"a": 5.81, "c": 11.712}, "sites": [["Y", "8e", 0, 0.25, 0.1197], ["Si", "4a", 0, 0.75, 0.125], ["Se", "4b", 0, 0.25, 0.375]], "relaxed_in": "r²SCAN", "starting_structure": "a calculated one from the Alexandria database", "slab": {"atoms": 32, "thickness_A": 11.6, "surface_cell": {"a": 5.81, "b": 11.71, "gamma": 90.0}}}, "ground_state": {"method": "r²SCAN", "program": "dft", "energy_above_hull_meV_per_atom": 12, "magnetic_order": "none"}, "run_times": {"this_property": ["The learned potential PET-OMat, first guess at the structure, which DFT may not use (8 atoms): 10 s on 4 vCPUs (Intel Xeon).", "The learned potential PET-OMat, screening and relaxations of candidate slabs, 3 runs (at most 112 atoms): from 26 s (1 face) to 2.1 min (12 faces) on 16 vCPUs (AMD EPYC), summing to 3.2 min.", "r²SCAN relaxation in a fixed cell, 2 runs (24 atoms, 49 k-points, cell with vacuum, 4 steps): 46 to 61 s each on 4 vCPUs.", "r²SCAN relaxation in a fixed cell (32 atoms, 28 k-points, cell with vacuum, 4 steps): 25 s on 16 vCPUs (AMD EPYC).", "r²SCAN single point, 6 runs: from 62 s (8 atoms, 1,300 k-points) to 4.2 min (8 atoms, 1,150 k-points) on 4 vCPUs (Intel Xeon), summing to 13 min.", "Together these used 2.0 vCPU-hours.", "These runs were for 3 cuts of its faces together."]}}